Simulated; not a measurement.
{"formula": "Cs3DyY2Se6", "space_group": "C2/m", "property": "effective masses", "method": {"name": "r²SCAN+rVV10 without spin–orbit coupling or phonons, as the bare bands' conductivity masses, averaged over each edge's carriers at 300 K", "program": "Our DFT code and BoltzTraP2 26.3.1", "known_error": "We have no test with 4f electrons in the core, and in our tests against HSE06 with spin–orbit coupling, r²SCAN's mean masses were 8% off for the electrons of 12 semiconductors and 13% off for the holes of nine, which were mostly too light."}, "notes": ["A carrier's mass is the harmonic mean over directions.", "The distance to the next band is the least at one k-point, among the states within 0.1 eV of the edge.", "Real 4f levels, which are left out, can lie within the gap, and then take the place of a band edge.", "Coordinates of k are in the reciprocal axes of the conventional cell.", "The remaining notes are on the crystal's structure and ground state.", "Dy is calculated as trivalent, with its 4f electrons held in the core, so their moment and levels are left out. Its PAW file is pslibrary's, regenerated with an added f projector that was set by agreement with VASP.", "The gap in r²SCAN+rVV10 is usually too narrow, but the 4f levels that are left out, above all Pr's and Tb's, can really lie inside a wide gap, and make the real one narrower still."], "structure": {"cell": {"a": 7.291, "b": 12.635, "c": 8.66, "beta": 106.29}, "sites": [["Cs", "2a", 0, 0, 0], ["Cs", "4g", 0, 0.3333, 0], ["Dy", "2d", 0, 0.5, 0.5], ["Y", "4h", 0, 0.1666, 0.5], ["Se", "4i", 0.2296, 0, 0.687], ["Se", "8j", 0.2285, 0.3337, 0.6868]], "relaxed_in": "r²SCAN+rVV10", "starting_structure": "a calculated one from the Alexandria database"}, "values": {"electron_mass_mₑ": 0.47, "electron_masses_by_direction_mₑ": {"along b": 0.44, "along a": 0.44, "normal to the ab plane": 0.57}, "electron_density_of_states_mass_mₑ": 1.2, "effective_density_of_conduction_states_at_300_K_per_cm3": 3.2e+19, "conduction_bottom_at": "zone-boundary point k = (0, 1, 0)", "distance_to_the_next_conduction_band_eV": 0.47, "hole_mass_mₑ": 0.79, "hole_masses_by_direction_mₑ": {"along a": 0.56, "along b": 0.57, "normal to the ab plane": 4.0}, "hole_density_of_states_mass_mₑ": 1.5, "effective_density_of_valence_states_at_300_K_per_cm3": 4.5e+19, "valence_top_at": "Γ", "distance_to_the_next_valence_band_eV": 0.0}, "ground_state": {"method": "r²SCAN+rVV10", "program": "our DFT code", "energy_above_hull_meV_per_atom": 1, "magnetic_order_without_4f_moments": "none"}, "notes_on_the_results": {"notes": ["Two bands meet at the valence top, to within 5 meV."]}, "run_times": {"this_property": ["Our DFT code, r²SCAN+rVV10 single point with band energies, 6 runs (12 atoms, 30 k-points): from 13 s (bands at 55 k-points) to 32 s (bands at 320 k-points) on 16 vCPUs, summing to 2.1 min.", "BoltzTraP2, band interpolation and Boltzmann transport (12 atoms, 6 bands, 613 irreducible k-points): 36 s on 4 vCPUs (AMD EPYC).", "Together these used 36 vCPU-minutes."]}}